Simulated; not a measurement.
{"formula": "TaAs", "space_group": "I4_1md", "property": "dilute substitutional solute", "of": {"solute": "Cu"}, "method": {"name": "r²SCAN supercell, relaxed in a fixed cell and corrected for its strain", "program": "our DFT code", "known_error": "In pure non-magnetic metals, plain r²SCAN missed 22 measured heats of solution by 0.13 eV on average and up to 0.5, 32 changes of volume by 0.6 Å³ and up to 3.8, with transition metals' the worst, and 18 bindings with a vacancy by 0.07 eV and up to 0.2, and all three heats at saturation were 0.3 to 0.7 eV too high; no compound was checked."}, "notes": ["One atom of Cu took the place of one of Ta or As in a supercell of 48 atoms that repeats every 9.7 Å, and the atoms were relaxed in the fixed cell. Each of two unlike sites was calculated.", "No site between the atoms was calculated. Each relaxation kept its starting symmetry, so a lower form with less would have been missed. Zero-point motion and the entropy of vibrations are left out.", "The values leave out spin–orbit coupling."], "caution": "Some of these results are doubtful; see the notes after them.", "values": {"replaces": "Ta", "heat_of_solution_from_its_element_eV": 2.31, "chemical_potential_of_the_replaced_atom_for_that_heat_from_its_element_eV": -0.93, "heat_of_solution_at_saturation_eV": 2.31, "change_of_volume_Å3_per_solute_atom": 1.3}, "structure": {"cell": {"a": 3.442, "c": 11.713}, "sites": [["Ta", "4a", 0, 0, 0], ["As", "4a", 0, 0, 0.4174]], "relaxed_in": "r²SCAN", "starting_structure": "a calculated one from the Materials Project"}, "ground_state": {"method": "r²SCAN", "program": "our DFT code", "energy_above_hull_meV_per_atom": 0, "magnetic_order": "none"}, "notes_on_the_results": {"notes": ["Its heat of solution on Ta is 2.31 eV, counted from fcc Cu (space group Fm-3m). That is for the growth of the host that favours the solute most, with a chemical potential, counted from the element at 0 K, of −0.93 eV for Ta, in equilibrium with solid TaAs₂ from the Materials Project. It would be 2.55 eV on As, in the growth that favours each. None of the compounds of Cu that were calculated would form first in that growth, so the heat at saturation is the same. The higher that is, the less dissolves.", "Relaxing moves the nearest atoms: 6 As by 0.01 Å inwards on average. By the cell's stress and the host's bulk modulus, each atom of Cu would swell the crystal by 1.3 Å³, or 8% of a mean atom's volume. The Cu has next to no moment.", "Only the neutral solute was calculated. The host's bands only touch or overlap slightly, so the real crystal may have a gap, and a charged solute may then cost less.", "The remaining notes are on the crystal's structure and ground state.", "Only estimates put some other structures of this formula higher, so one may still be lower. They rest partly on a stored DFT result in VASP's r²SCAN, shifted by a fit to the scale of our DFT code's r²SCAN, and partly on a structure that a learned potential relaxed, and DFT didn't.", "The ground state's bands, in r²SCAN, touch or overlap only slightly, and that functional can close a real gap."]}, "run_times": {"this_property": ["Choice of a supercell: 2 s on 16 vCPUs (Intel Xeon).", "Our DFT code, r²SCAN single point, 7 runs: from 14 s (4 atoms, 2,304 k-points) to 2.4 min (48 atoms, 192 k-points) on 16 vCPUs (AMD EPYC), summing to 8.4 min.", "Our DFT code, r²SCAN relaxation in a fixed cell, 4 runs (48 atoms, 3×3×3 k-mesh): from 40 s (4 steps) to 72 s (5 steps) on 16 vCPUs (AMD EPYC), summing to 3.9 min.", "Together these used 3.3 vCPU-hours.", "Its runs, timed or not, include those on the perfect crystal, but not any shared ones behind its elements' energies and its competing phases."]}}